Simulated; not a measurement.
{"material": "amorphous Al₀.₈Y₀.₂O₁.₅ on GaSb", "family": "amorphous insulators on silicon, germanium and other cubic channels", "design": {"channel": "GaSb", "host": "Al", "guest": "Y", "share": 0.2, "nitrogen": 0}, "what": "one cell of amorphous Al₀.₈Y₀.₂O₁.₅", "formula": "Al37Y9O69", "method": "Quenched from the melt with the learned potential PET-MAD, which also gave the vibrations, and relaxed with its cell in r²SCAN (our DFT code). The gap with vibrations is from one snapshot, so its difference from the gap at rest is noisy. A gap is at Γ. It passes over one filled level for every 20 anions, and up to as many empty ones that are spread over fewer than ten atoms. Our DFT code is version 0.2.0, and VASP is version 6.6.1, in our patched build r10. PET-MAD gives forces in two ways, as the gradient of its energy and by a quicker direct prediction, which needn't agree with it. This cell was quenched with the gradient, and the glasses in the method's own check against measurements with the direct forces. The optical permittivity is from r²SCAN in VASP.", "check_against_measurements": {"summary": "This method failed its check, against internal photoemission from one group on 12 channels and photoemission from seven groups on silicon. Between channels, a change in the insulator's conduction edge over the channel's valence edge was 0.68 eV off (root mean square), where 0.5 was allowed and predicting no change gives 0.70. A change of insulator was 0.69 eV off for electrons, against 0.64, and 0.87 for holes, against 0.92. Without silica, both were about twice as far off as predicting no change. Against internal photoemission, the conduction edges of insulators other than silica lay 0.5 eV too low on silicon, on average, and 0.5 eV too high on germanium. Barriers for holes were 0.7 eV too high on average, and Al₂O₃'s and HfO₂'s on silicon 0.9 to 2.3 eV too high. Nine of the alloy channels weren't compared, SiGe among them. The channel's gap, which the barrier for electrons subtracts, is unchecked, as are the density, the permittivity and the bonds.", "properties": {}}, "caveats": ["By our own rule, a cell is partly crystallised if its cations' strongest Bragg peak is over half a perfect crystal's. Glassy ones have 0.15 to 0.4 of it, and some lie between.", "The hybrid's gaps of these glasses can miss those of real films by about 2 eV either way. Silica's is 9.9 eV against a measured 8.9 (Afanas'ev and Stesmans, 2000)."], "quench_ps": 13.8, "partly_crystallised": false, "density_g_cm3": 3.681, "optical_permittivity_zz": 3.062, "gap_ev": {"r2scan": 4.481, "hse06": 5.529, "dielectric_dependent_pbe0": 7.022, "dielectric_dependent_pbe0_with_vibrations": 6.993}, "cations": {"Al": {"anions_around": 4.622, "median_bond_angstrom": 1.81}, "Y": {"anions_around": 7.111, "median_bond_angstrom": 2.341}}, "largest_force_left_ev_angstrom": 0.034, "structure_from_learned_potential": {"lattice_angstrom": [[10.947, 0.0, 0.0], [0.0, 10.947, 0.0], [0.0, 0.0, 10.947]], "sites_fractional": [["O", 0.8314, 0.166, 0.6804], ["Al", 0.7415, 0.6979, 0.8522], ["Al", 0.9015, 0.4276, 0.5702], ["O", 0.8181, 0.4051, 0.7079], ["O", 0.9905, 0.2169, 0.8762], ["O", 0.4334, 0.9135, 0.8793], ["O", 0.5422, 0.6099, 0.1412], ["Al", 0.5168, 0.5211, 0.9961], ["O", 0.0498, 0.713, 0.375], ["O", 0.6505, 0.234, 0.5205], ["O", 0.0604, 0.1981, 0.341], ["O", 0.68, 0.8509, 0.8438], ["O", 0.3993, 0.0369, 0.0958], ["O", 0.8505, 0.0205, 0.5088], ["O", 0.8221, 0.6294, 0.3197], ["Al", 0.4727, 0.8087, 0.0065], ["Y", 0.6634, 0.3228, 0.3344], ["O", 0.8565, 0.9953, 0.9027], ["O", 0.5448, 0.2148, 0.2298], ["Y", 0.255, 0.7987, 0.8417], ["Al", 0.9382, 0.3033, 0.2893], ["Al", 0.2033, 0.689, 0.1215], ["Al", 0.6643, 0.4503, 0.6883], ["Y", 0.3549, 0.232, 0.1778], ["Al", 0.699, 0.9693, 0.9678], ["O", 0.5917, 0.0837, 0.9169], ["Al", 0.5457, 0.8892, 0.7616], ["Al", 0.893, 0.1371, 0.9963], ["Al", 0.5591, 0.1183, 0.5756], ["O", 0.9881, 0.9708, 0.231], ["O", 0.0735, 0.562, 0.7586], ["O", 0.6046, 0.8711, 0.0722], ["O", 0.0267, 0.4419, 0.3212], ["O", 0.5864, 0.3258, 0.7652], ["O", 0.4869, 0.4569, 0.3506], ["Al", 0.1401, 0.4163, 0.7358], ["O", 0.7601, 0.8026, 0.5336], ["O", 0.0287, 0.9663, 0.7338], ["O", 0.2196, 0.0461, 0.2462], ["Al", 0.289, 0.1048, 0.6892], ["O", 0.1822, 0.3633, 0.8845], ["Al", 0.8477, 0.0465, 0.2305], ["O", 0.7868, 0.6815, 0.0059], ["O", 0.7794, 0.1498, 0.3324], ["Al", 0.5982, 0.2578, 0.9184], ["O", 0.1197, 0.9504, 0.4473], ["O", 0.8819, 0.7256, 0.7773], ["O", 0.1804, 0.1228, 0.5728], ["Al", 0.8652, 0.2754, 0.7938], ["Al", 0.235, 0.6654, 0.5963], ["Al", 0.4207, 0.0826, 0.9393], ["Al", 0.9862, 0.6664, 0.6721], ["O", 0.8657, 0.3221, 0.4512], ["O", 0.4197, 0.4711, 0.8554], ["O", 0.6308, 0.4088, 0.0035], ["Al", 0.4264, 0.5338, 0.2229], ["O", 0.2965, 0.2281, 0.376], ["Al", 0.5415, 0.5364, 0.4782], ["Al", 0.3138, 0.9226, 0.1901], ["O", 0.2762, 0.3719, 0.6612], ["O", 0.4283, 0.1812, 0.6522], ["Y", 0.8241, 0.9585, 0.6975], ["Y", 0.7068, 0.7199, 0.1814], ["O", 0.492, 0.494, 0.6282], ["O", 0.5892, 0.6779, 0.4182], ["Al", 0.2872, 0.4609, 0.9562], ["Al", 0.9788, 0.5921, 0.2884], ["O", 0.3857, 0.4448, 0.0901], ["O", 0.6486, 0.5866, 0.7778], ["O", 0.0636, 0.0534, 0.0064], ["O", 0.0822, 0.8098, 0.9312], ["O", 0.7508, 0.905, 0.2833], ["Al", 0.7877, 0.3865, 0.0406], ["O", 0.6947, 0.4985, 0.5217], ["Al", 0.0684, 0.8676, 0.3214], ["O", 0.1106, 0.7663, 0.6348], ["Al", 0.7665, 0.6501, 0.4744], ["O", 0.2141, 0.6018, 0.9821], ["O", 0.0429, 0.6412, 0.1467], ["Y", 0.9916, 0.6162, 0.9516], ["O", 0.4379, 0.8911, 0.2876], ["O", 0.7727, 0.2457, 0.9373], ["O", 0.1772, 0.2317, 0.09], ["Y", 0.1739, 0.3575, 0.4647], ["O", 0.9012, 0.4485, 0.9551], ["Al", 0.1447, 0.2048, 0.9338], ["O", 0.3144, 0.6474, 0.7299], ["O", 0.0405, 0.3646, 0.6205], ["Al", 0.7403, 0.9315, 0.4403], ["O", 0.2668, 0.1164, 0.8527], ["Al", 0.0869, 0.1125, 0.1696], ["O", 0.1984, 0.8107, 0.2426], ["O", 0.9377, 0.1874, 0.15], ["O", 0.4887, 0.6739, 0.9206], ["O", 0.5882, 0.0056, 0.445], ["O", 0.8073, 0.3773, 0.2013], ["Al", 0.4278, 0.3544, 0.7161], ["Al", 0.132, 0.9398, 0.6089], ["Al", 0.8092, 0.1786, 0.5134], ["Al", 0.476, 0.6189, 0.7569], ["O", 0.3049, 0.7514, 0.4774], ["Al", 0.0157, 0.9477, 0.8946], ["O", 0.3213, 0.8047, 0.0617], ["O", 0.5068, 0.7634, 0.674], ["Y", 0.5784, 0.0237, 0.2263], ["O", 0.9056, 0.5904, 0.5543], ["O", 0.4404, 0.2424, 0.9629], ["O", 0.202, 0.5543, 0.4856], ["Y", 0.4792, 0.8329, 0.4782], ["Al", 0.183, 0.1045, 0.4036], ["O", 0.7617, 0.0519, 0.0943], ["O", 0.2851, 0.6029, 0.244], ["Al", 0.2127, 0.6757, 0.369], ["O", 0.6091, 0.0018, 0.6725], ["O", 0.2829, 0.9393, 0.6785]]}, "structure_after_r2scan": {"lattice_angstrom": [[11.181, 0.072, 0.027], [0.072, 10.821, 0.177], [0.027, 0.177, 10.824]], "sites_fractional": [["O", 0.8414, 0.1677, 0.6799], ["Al", 0.7468, 0.689, 0.8602], ["Al", 0.9056, 0.423, 0.5761], ["O", 0.811, 0.4076, 0.705], ["O", 0.9925, 0.2181, 0.8779], ["O", 0.4443, 0.9187, 0.8788], ["O", 0.525, 0.6301, 0.1218], ["Al", 0.5158, 0.5224, 0.9802], ["O", 0.0518, 0.7078, 0.3709], ["O", 0.6516, 0.2305, 0.5159], ["O", 0.0566, 0.1951, 0.3399], ["O", 0.6888, 0.847, 0.8512], ["O", 0.393, 0.0503, 0.0916], ["O", 0.8357, 0.0174, 0.5088], ["O", 0.8289, 0.6345, 0.3207], ["Al", 0.4801, 0.7902, 0.0185], ["Y", 0.6571, 0.3249, 0.3301], ["O", 0.8637, 0.9902, 0.9111], ["O", 0.5382, 0.216, 0.2305], ["Y", 0.2717, 0.7994, 0.8464], ["Al", 0.9264, 0.299, 0.2891], ["Al", 0.1967, 0.6999, 0.1122], ["Al", 0.6586, 0.4582, 0.6805], ["Y", 0.3452, 0.2315, 0.1888], ["Al", 0.7048, 0.9664, 0.9745], ["O", 0.5964, 0.0871, 0.9355], ["Al", 0.5583, 0.8899, 0.7654], ["Al", 0.8944, 0.1366, 0.9991], ["Al", 0.5636, 0.1155, 0.5814], ["O", 0.9839, 0.9727, 0.2379], ["O", 0.0874, 0.5611, 0.7531], ["O", 0.6043, 0.8698, 0.077], ["O", 0.0214, 0.4371, 0.3174], ["O", 0.5884, 0.3263, 0.7531], ["O", 0.4991, 0.4719, 0.3395], ["Al", 0.1479, 0.4102, 0.7379], ["O", 0.7672, 0.7918, 0.5445], ["O", 0.032, 0.9631, 0.7403], ["O", 0.216, 0.0489, 0.2477], ["Al", 0.2847, 0.1024, 0.688], ["O", 0.1834, 0.3653, 0.8924], ["Al", 0.8425, 0.0411, 0.2411], ["O", 0.7794, 0.6703, 0.0188], ["O", 0.795, 0.1662, 0.3298], ["Al", 0.607, 0.2555, 0.9081], ["O", 0.118, 0.9479, 0.4492], ["O", 0.8886, 0.7146, 0.7874], ["O", 0.1758, 0.1237, 0.5721], ["Al", 0.8709, 0.2794, 0.792], ["Al", 0.2251, 0.6585, 0.5983], ["Al", 0.4233, 0.08, 0.9314], ["Al", 0.9885, 0.6641, 0.674], ["O", 0.8689, 0.325, 0.4571], ["O", 0.4189, 0.4727, 0.8513], ["O", 0.6265, 0.4045, 0.9993], ["Al", 0.422, 0.5399, 0.2127], ["O", 0.289, 0.2279, 0.3792], ["Al", 0.549, 0.5566, 0.466], ["Al", 0.3084, 0.9284, 0.1833], ["O", 0.2825, 0.3529, 0.6734], ["O", 0.4301, 0.1608, 0.6583], ["Y", 0.8319, 0.959, 0.7041], ["Y", 0.6975, 0.7177, 0.1943], ["O", 0.5016, 0.5188, 0.6172], ["O", 0.5811, 0.7018, 0.3978], ["Al", 0.2894, 0.4631, 0.9553], ["Al", 0.9791, 0.5909, 0.2838], ["O", 0.3896, 0.44, 0.0876], ["O", 0.6486, 0.5863, 0.785], ["O", 0.0657, 0.0532, 0.0138], ["O", 0.0976, 0.8079, 0.9446], ["O", 0.743, 0.9092, 0.2926], ["Al", 0.7843, 0.3906, 0.0346], ["O", 0.6978, 0.5112, 0.5129], ["Al", 0.0699, 0.8663, 0.3225], ["O", 0.1038, 0.7657, 0.6283], ["Al", 0.7866, 0.6477, 0.4784], ["O", 0.22, 0.6049, 0.98], ["O", 0.0447, 0.6395, 0.1422], ["Y", 0.0008, 0.608, 0.9502], ["O", 0.4277, 0.9037, 0.286], ["O", 0.7754, 0.2469, 0.933], ["O", 0.1765, 0.2343, 0.0929], ["Y", 0.1599, 0.3483, 0.4658], ["O", 0.8959, 0.4505, 0.9439], ["Al", 0.1434, 0.2013, 0.9375], ["O", 0.317, 0.6541, 0.7232], ["O", 0.0398, 0.3581, 0.6344], ["Al", 0.7269, 0.9216, 0.4533], ["O", 0.2599, 0.1101, 0.8534], ["Al", 0.0813, 0.1189, 0.1754], ["O", 0.1926, 0.8165, 0.2327], ["O", 0.9383, 0.1975, 0.145], ["O", 0.478, 0.6787, 0.9055], ["O", 0.5808, 0.0009, 0.4545], ["O", 0.7991, 0.386, 0.1975], ["Al", 0.4233, 0.325, 0.7527], ["Al", 0.1299, 0.9358, 0.6125], ["Al", 0.8085, 0.1796, 0.5139], ["Al", 0.4756, 0.6248, 0.7429], ["O", 0.2946, 0.7422, 0.472], ["Al", 0.0234, 0.9452, 0.904], ["O", 0.3278, 0.8088, 0.0613], ["O", 0.5117, 0.7763, 0.6695], ["Y", 0.5718, 0.0233, 0.2221], ["O", 0.9163, 0.5854, 0.5566], ["O", 0.4399, 0.2438, 0.9074], ["O", 0.1957, 0.5434, 0.4899], ["Y", 0.4558, 0.8389, 0.4773], ["Al", 0.1778, 0.101, 0.4047], ["O", 0.7671, 0.0507, 0.0991], ["O", 0.2805, 0.6017, 0.2378], ["Al", 0.2086, 0.6633, 0.367], ["O", 0.6297, 0.0094, 0.6857], ["O", 0.2794, 0.9351, 0.6744]]}, "run_times": ["r²SCAN and HSE06 on the channel's crystal in our DFT code (8 atoms): 64 s on 16 vCPUs (AMD EPYC).", "melt and quench of the insulator on the channel with PET-MAD, 10 runs (275 atoms): 1,035 to 1,740 s each on 16 vCPUs (AMD EPYC, Intel Xeon).", "r²SCAN relaxation of the stack in our DFT code, 10 runs (275 atoms): 276 to 1,028 s each on 16 vCPUs (AMD EPYC, Intel Xeon).", "melt, quench and vibrations of the glass with PET-MAD, on its energy's gradient, 6 runs (115 atoms): 5,129 to 5,191 s each on 4 vCPUs (AMD EPYC).", "r²SCAN relaxation of the glass in our DFT code, 6 runs (115 atoms): 86 to 581 s each on 16 vCPUs (AMD EPYC, Intel Xeon).", "levels of the glass in our DFT code, once with HSE06 and twice with dielectric-dependent PBE0, 6 runs (115 atoms): 126 to 533 s each on 16 vCPUs (AMD EPYC, Intel Xeon)."]}